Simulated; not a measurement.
{"formula": "Sn4GeSe6", "space_group": "Cc", "property": "electric field gradients and quadrupole couplings", "method": {"name": "r²SCAN+rVV10", "program": "dft", "known_error": "In our tests on 74 crystals, 83 quadrupole couplings of various elements lay typically 10% from the measured ones, and within 25% four times in five, though small ones can be far off."}, "notes": ["The gradients are for atoms at rest. Vzz is the tensor's principal value of largest size. A coupling is the size of eQVzz/h, for the isotope's tabulated quadrupole moment Q (Stone, IAEA, INDC(NDS)-0833, 2021). A site's number counts its element's sites in the structure's order.", "Spin–orbit coupling is left out, which can move the gradients at and beside Sn. In our tests it moved some heavy elements' by next to nothing, and Bi's in Bi₂Se₃ by over half."], "caution": "Some of these results are doubtful; see the notes after them.", "structure": {"cell": {"a": 17.235, "b": 7.024, "c": 13.089, "beta": 121.99}, "sites": [["Sn", "4a", 0, 0.0887, 0], ["Sn", "4a", 0.0021, 0.3666, 0.2712], ["Sn", "4a", 0.1756, 0.1656, 0.7965], ["Sn", "4a", 0.3183, 0.2919, 0.1978], ["Ge", "4a", 0.2515, 0.2339, 0.5793], ["Se", "4a", 0.0197, 0.2426, 0.8204], ["Se", "4a", 0.0912, 0.25, 0.5125], ["Se", "4a", 0.146, 0.2043, 0.2083], ["Se", "4a", 0.2843, 0.4983, 0.5037], ["Se", "4a", 0.3055, 0.0321, 0.0262], ["Se", "4a", 0.3461, 0.2341, 0.792]], "relaxed_in": "r²SCAN+rVV10", "starting_structure": "a calculated one from the Alexandria database"}, "values": {"sites": {"Sn1": {"Vzz_1e21_V_per_m2": -15.0, "asymmetry": 0.82}, "Sn2": {"Vzz_1e21_V_per_m2": -4.73, "asymmetry": 0.67}, "Sn3": {"Vzz_1e21_V_per_m2": -6.09, "asymmetry": 0.41}, "Sn4": {"Vzz_1e21_V_per_m2": -12.4, "asymmetry": 0.23}, "Ge": {"Vzz_1e21_V_per_m2": -3.66, "asymmetry": 0.49, "Vzz_axis": "at 18° to its shortest bond (to Se)", "isotope": "73Ge", "quadrupole_coupling_size_MHz": 17.4, "highest_NQR_line_MHz": 2.84}, "Se1": {"Vzz_1e21_V_per_m2": -13.6, "asymmetry": 0.52}, "Se2": {"Vzz_1e21_V_per_m2": 24.4, "asymmetry": 0.81}, "Se3": {"Vzz_1e21_V_per_m2": -8.11, "asymmetry": 0.33}, "Se4": {"Vzz_1e21_V_per_m2": 27.8, "asymmetry": 0.91}, "Se5": {"Vzz_1e21_V_per_m2": 20.7, "asymmetry": 0.69}, "Se6": {"Vzz_1e21_V_per_m2": 25.2, "asymmetry": 0.82}}}, "ground_state": {"method": "r²SCAN+rVV10", "program": "dft", "energy_above_hull_meV_per_atom": 110, "magnetic_order": "none"}, "notes_on_the_results": {"notes": ["By Löwdin's projections, Ge's p orbital along the axis of Vzz holds 0.77 electrons, and the two across it 0.75 each on average. These counts move charge from anions to cations, so they compare only between sites with like neighbours, and to about 0.03 electron. In our tests an imbalance of under 0.2 electron followed the gradient poorly.", "Where the asymmetry is near 1, Vzz's sign and axis say little.", "The remaining notes are on the crystal's structure and ground state.", "The crystal's relaxation moved far from the starting structure.", "At its size, the gap in r²SCAN+rVV10 is typically 20 to 40% too narrow, by our tests, and can be under half the real one."]}, "run_times": {"this_property": ["r²SCAN+rVV10 single point with electric field gradients (22 atoms, 72 k-points): 49 s on 16 vCPUs (Intel Xeon).", "r²SCAN+rVV10 single point (22 atoms, 72 k-points): 43 s on 16 vCPUs (AMD EPYC).", "Together these used 25 vCPU-minutes."]}}